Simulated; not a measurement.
{"formula": "Li4NiGeO6", "space_group": "C2", "property": "refractive index and optical absorption", "method": {"name": "r²SCAN+U by independent particles, moved to HSE06's gap, without excitons, local fields, phonons or spin–orbit coupling", "program": "dft"}, "notes": ["The onsets share the error of HSE06's gap. In our tests on eight compounds of Cr, Fe, Co or Ni without moments, HSE06's gap was always wider than the measured one, by 0.5 to 2.3 eV, about as much as it lay above plain r²SCAN's.", "Coordinates of k are in the reciprocal axes of the conventional cell.", "The remaining notes are on the crystal's structure and ground state.", "In a compound of low-spin Fe, Co or Ni without moments, the gap in r²SCAN+U can be too wide as well as too narrow."], "caution": "Some of these results are doubtful; see the notes after them.", "values": {"refractive_index_at_long_wavelengths": 2.2, "electronic_permittivity": 4.85, "refractive_index_at_589_nm": 2.35, "refractive_index_at_589_nm_by_polarisation": {"perpendicular to the ab plane": 2.2, "along b": 2.42, "along a": 2.42}, "birefringence_at_long_wavelengths": 0.17, "birefringence_at_589_nm": 0.218, "abbe_number": 9.9, "onset_of_direct_absorption_at_1_per_μm_eV": 3.56, "onset_above_band_gap_eV": 0.37, "onset_of_direct_absorption_at_10_per_μm_eV": 3.62, "direct_absorption_at_589_nm_per_μm": 0, "efficiency_of_an_ideal_solar_cell_0.5_μm_thick_by_direct_absorption_percent": 0.9}, "structure": {"cell": {"a": 4.889, "b": 8.469, "c": 4.992, "beta": 109.14}, "sites": [["Li", "2a", 0, 0, 0], ["Li", "2a", 0, 0.3229, 0], ["Li", "2a", 0, 0.644, 0], ["Li", "2b", 0, 0.1589, 0.5], ["Ni", "2b", 0, 0.4916, 0.5], ["Ge", "2b", 0, 0.8253, 0.5], ["O", "4c", 0.2152, 0.6577, 0.7251], ["O", "4c", 0.2444, 0.4794, 0.2782], ["O", "4c", 0.2479, 0.8394, 0.2779]], "relaxed_in": "r²SCAN+U (U = 2.4 eV on Ni)", "starting_structure": "a calculated one from the Open Quantum Materials Database"}, "ground_state": {"method": "r²SCAN+U", "program": "dft", "energy_above_hull_meV_per_atom": 0, "magnetic_order": "none"}, "notes_on_the_results": {"notes": ["The shift to HSE06's gap, of 1.26 eV, is probably set by d or f levels. It would then be false for the other transitions, and this spectrum far from the real one.", "Every transition is moved up by 1.26 eV, which makes the least direct gap 3.56 eV, as in HSE06. The band gap in HSE06 is 3.19 eV, and without phonons nothing is absorbed between the two.", "The transition across r²SCAN+U's least direct gap, at a point near k = (0.21, 1, −0.23), is weak: its Kane energy 2|p|²/m is 0.06 eV, as a mean over polarisations. No transition at that point up to 3.0 eV higher has a mean Kane energy of 1 eV. But absorption is strong just above that gap, so the transition across the least direct gap doesn't describe the edge.", "The polarisations' onsets lie close together: their spread, from where one reaches 1 per μm to where all do, is 0.02 eV.", "Up to 11 eV, the mean ε₂, smoothed by 0.1 eV, has peaks of 11 at 4.0 eV, 3.9 at 5.8 eV, 2.3 at 6.7 eV and 1.6 at 8.6 eV.", "Sunlight (AM1.5G) offers 1.1 mA/cm² above the band gap of 3.19 eV, of which a film 500 nm thick on a mirror, with no reflection at its front, absorbs 0.3 by direct transitions. With only the radiative loss of a perfect absorber with that gap, a film's efficiency would be 0.9%. With so indirect a gap a real film also absorbs with a phonon's help, as silicon does, and could be far more efficient.", "If this gap lies between the filled and the empty d levels of Ni, HSE06 may overstate it, since in pyrite it sets such levels over 1 eV farther apart than GW does (Zhang and Jiang, 2021, Front. Chem. 9, 747972). The onsets would then be too high, and the index too low."], "on_the_method": {"known_error": "In our test on pyrite, in which so large a shift was set by d levels, this method put the edge of absorption over 1 eV too high."}}, "run_times": {"this_property": ["HSE06 single point with band energies (12 atoms, 100 k-points, bands at 7 k-points): 11 s on 16 vCPUs (AMD EPYC).", "r²SCAN+U single point with independent-particle optics (12 atoms, 448 k-points, 72 bands, k·p interpolation between the k-points): 75 s on 4 vCPUs (Intel Xeon).", "r²SCAN+U single point with independent-particle optics (12 atoms, 448 k-points, 1 k-point for the optics, 21 empty bands): 58 s on 4 vCPUs (Intel Xeon).", "Together these used 12 vCPU-minutes."]}}